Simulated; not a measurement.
{"series": "The electrons' wind on dissolved Mg in conductors for wiring", "what_changes": "the conductor, and the jump where it has several", "about": "These values are gathered from the members' own records, and the series may have further members that aren't given here. A pair of members is compared in the methods that have both. The methods disagree on it if two put it in opposite orders, each by more than any stated margin, and it's otherwise too close to tell if one is within that margin. Signs are counted likewise. A percentage is null where the mean size is within the margin. Agreement between methods doesn't show that they're right.", "quantities": [{"quantity": "the wind's coefficient K, in µΩ·cm, for a current along the jump", "methods_and_checks": ["By our own script, with one relaxation time, on Hamiltonians from plane-wave PAW DFT, for a named jump into a vacancy in the bulk. K is the current's work over the whole jump, divided by the jump's length, the charge e and the current density. It's negative where the atom is pushed along the electrons' flow, towards the anode, and K over the metal's resistivity is the wind's part of this jump's effective charge Z*. The field's direct force isn't in it. An element's measured Z* combines all the jumps that carry it through the crystal, and a solute's also has the flow of vacancies around it. This method missed its lab check. Against 14 firmly measured effective charges times resistivities, nearly all in noble or simple metals, the main method had the wrong sign in 1 (sodium, whose cold cell distorted), and erred by a factor of 1.7 on average, with a wrong sign counted as tenfold. Against 14 less certain ones it had the wrong sign in 4, and the factor was 3.3. In transition metals its sign was wrong in 3 of 4. Most measurements include the direct force, and laboratories differ severalfold. We found none for Ru, Mo, Rh, Ir, W or a compound."], "members": [{"member": "Mg's jump of 2.53 Å along [0 0.5 0.5] in Cu", "r²SCAN": -9.0, "PBEsol": -5.0, "RPBE": -8.0, "LAK": -18.0}, {"member": "Mg's jump of 2.64 Å along [0.33 0.67 0.5] in Ru", "note": "With its copies this jump leads through the whole crystal. For a current along c, r²SCAN gives 48. For a current across c, r²SCAN gives 31. K's real sign may be the opposite, since this method often had the wrong sign against the few, uncertain measurements in transition metals.", "r²SCAN": 42.0, "PBEsol": 42.0, "RPBE": 43.0, "LAK": 41.0}, {"member": "Mg's jump of 2.69 Å along [0 0.5 0.5] in Rh", "note": "K's real sign may be the opposite, since this method often had the wrong sign against the few, uncertain measurements in transition metals.", "r²SCAN": 26.0, "PBEsol": 27.0, "RPBE": 27.0, "LAK": 23.0}, {"member": "Mg's jump of 2.70 Å along [1 1 0] in Ru", "note": "With its copies this jump leads only within layers. K's real sign may be the opposite, since this method often had the wrong sign against the few, uncertain measurements in transition metals.", "r²SCAN": 35.0, "PBEsol": 35.0, "RPBE": 36.0, "LAK": 36.0}, {"member": "Mg's jump of 2.72 Å along [0 0.5 0.5] in Ir", "note": "K's real sign may be the opposite, since this method often had the wrong sign against the few, uncertain measurements in transition metals.", "r²SCAN": 28.0, "PBEsol": 28.0, "RPBE": 29.0, "LAK": 27.0}, {"member": "Mg's jump of 2.73 Å along [0.5 0.5 0.5] in Mo", "note": "K's real sign may be the opposite, since this method often had the wrong sign against the few, uncertain measurements in transition metals.", "r²SCAN": 19.0, "PBEsol": 20.0, "RPBE": 20.0, "LAK": 15.0}, {"member": "Mg's jump of 2.86 Å along [0.5 0.5 0.5] in Ta", "note": "K's real sign may be the opposite, since this method often had the wrong sign against the few, uncertain measurements in transition metals.", "r²SCAN": 50.0, "PBEsol": 57.0, "RPBE": 52.0, "LAK": 25.0}, {"member": "Mg's jump of 2.74 Å along [0.5 0.5 0.5] in W", "note": "K's real sign may be the opposite, since this method often had the wrong sign against the few, uncertain measurements in transition metals.", "r²SCAN": 1.0, "PBEsol": 8.0, "RPBE": 4.0, "LAK": -9.0}, {"member": "Mg's jump of 2.83 Å along [0 0.5 0.5] in Al", "r²SCAN": 4.0, "PBEsol": 4.0, "RPBE": 5.0, "LAK": 3.0}, {"member": "Mg's jump of 2.86 Å along [0.5 0.5 0.5] in Nb", "note": "K's real sign may be the opposite, since this method often had the wrong sign against the few, uncertain measurements in transition metals.", "r²SCAN": 51.0, "PBEsol": 50.0, "RPBE": 53.0, "LAK": 53.0}, {"member": "Mg's jump of 2.58 Å along [0.5 0.5 0.5] in V"}, {"member": "Mg's jump of 2.77 Å along [0 0.5 0.5] in Pd"}, {"member": "Mg's jump of 2.79 Å along [0 0.5 0.5] in Pt"}, {"member": "Mg's jump of 2.90 Å along [0 0.5 0.5] in Ag", "r²SCAN": -56.0, "PBEsol": -36.0, "RPBE": -60.0, "LAK": -104.0}, {"member": "Mg's jump of 2.92 Å along [0 0.5 0.5] in Au", "r²SCAN": -5.0, "PBEsol": 0.0, "RPBE": -8.0, "LAK": -22.0}]}]}